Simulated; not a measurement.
{"film": "amorphous Hf₂Si₂O₅N₂", "guest": "Os", "charge": "0", "method": "Plane-wave PAW DFT in our DFT code, at Γ, in fixed periodic cells with one added atom of the guest. Many starts were proposed by a learned potential, and r²SCAN found every structure here, with a cutoff of 330 eV, coarse grids and a held total spin. Energies are single points at those structures, with a free spin and the program's search for lower electronic states, in r²SCAN, r²SCAN+rVV10 and PBEsol at 570 eV, and in HSE06 and DD-PBE0 at 510 eV. (The cutoffs are smooth, and the program's warnings quote their upper ends, 10% higher.) Another method may prefer another site, spin or path than r²SCAN's. DD-PBE0 is PBE0 with 1/ε∞ of exact exchange, here 0.27. A full shell with a wide gap was tested for a magnetic state only in r²SCAN. There is no spin–orbit coupling, and no thermal or zero-point term. A cell's highest filled and lowest empty Kohn–Sham levels are given where they lie at the guest, shifted for its images, which can put them outside the gap.", "cells": "The film is modelled by 6 periodic cells, with no surface, which were chosen from 12 for a low energy, a wide gap and few dangling bonds. First the learned potential PET-MAD-S 1.6 quenched them from the melt at a median rate of about 70 K/ps, with springs to keep hot anions from pairing. r²SCAN, in an earlier build of our DFT code, then aged each by keeping whichever of over 100 local disturbances lowered it, and r²SCAN+rVV10 relaxed it to zero stress. This record uses 2 of them.", "check_against_measurements": "This film and charge haven't been checked. In the method's main check, which it missed, singly charged ions' barriers in SiO₂ and As₂Se₃ were about a quarter too low. Six looser comparisons were from 56% too low to 31% too high, and four disputed or doubtful measurements were missed by factors of 2 to 9.", "known_errors": "Cells' barriers scatter by a median 21% of their mean. A missed chain leaves a barrier too high, and a missed site too low. Searched twice as hard from another seed, 11 barriers under 2.8 eV moved by a mean of 7% (37% at worst). Higher ones are usually too high: 11 moved by a mean of 12% (39% at worst), mostly downwards. The RPA, at r²SCAN's structures, differed from 113 full shells' barriers by a mean of 4%, and VASP's r²SCAN from 14 barriers by 1%. In cells four times as large, 9 barriers at charge +1 moved by a mean of 1.4%, and 3 other saddles weren't found again. Real films have rarer and deeper traps, and other defects, than a few small cells do.", "film_alone": {"atoms_in_a_cell": {"Hf": 20, "N": 20, "O": 50, "Si": 20}, "density_g_per_cm3": 6.31, "r²SCAN_permittivity_at_Γ_as_a_median_of_three_cells": {"static": 11.9, "optical": 3.76}, "gap_at_Γ_eV": {"r²SCAN": 3.48, "r²SCAN+rVV10": 3.44, "PBEsol": 3.03, "HSE06": 4.38, "DD-PBE0": 5.3}}, "definitions": "A cell's barrier is the highest top on the lowest chain of hops found that takes the guest from its lowest site to a site at least 10 Å away, and counts from the lowest site. The search, in r²SCAN, pulled the guest from the low sites in many directions, ran elastic bands between some of them, converged the saddles that mattered, and relaxed to both sides of each. The other methods were run only at the first site and r²SCAN's one or two highest tops, so they can miss their own highest. It's that atom's own barrier, with no field and no other defect. The charge is the whole cell's, and the barrier has no correction for its images. The film's strain energy is that of its atoms as they stand, with the guest taken away, over the untouched film. Its lasting change compares the last site with the first, each emptied and relaxed. Two of the film's atoms count as bonded up to 0.33 Å over their covalent radii's sum, unless both are Si, Ge, B or P and they share two or more N, O or C neighbours. A bond is listed as broken or made only if their distance also changes by over 0.5 Å, and a metal's contacts with metals, Si or Ge aren't listed.", "this_charge's_mean_energy_over_the_stablest_at_mid-gap_eV": {"r²SCAN": 0.0, "HSE06": 0.12}, "mean_barrier_eV": {"r²SCAN": 3.1, "r²SCAN+rVV10": 3.1, "PBEsol": 3.27, "HSE06": 3.31, "DD-PBE0": 3.31}, "methods_spread_percent_of_r²SCAN's": 7, "methods_agree_on_the_cells'_order": true, "rates": {"about": "log₁₀ of the rate a second of such a move, from each method's mean barrier, with an assumed prefactor of 10¹³ a second, no field, and the film and the charge unchanged. An error of 0.2 eV is 1.5 powers of ten at 400 °C.", "100 °C": {"r²SCAN": -28.9, "r²SCAN+rVV10": -28.9, "PBEsol": -31.2, "HSE06": -31.7, "DD-PBE0": -31.7, "r²SCAN's_slowest_and_fastest_cells": [-31.6, -26.3]}, "400 °C": {"r²SCAN": -10.2, "r²SCAN+rVV10": -10.2, "PBEsol": -11.5, "HSE06": -11.8, "DD-PBE0": -11.8, "r²SCAN's_slowest_and_fastest_cells": [-11.7, -8.8]}}, "by_cell": {"cell 1": {"search": "14 paths that a learned potential proposed, 562 pulls and 24 bands met 252 sites and 77 converged saddles, in 22,130 force calls, of which the last 4,548 gained little or nothing.", "barrier_eV": {"r²SCAN": 2.91, "r²SCAN+rVV10": 2.93, "PBEsol": 3.0, "HSE06": 3.12, "DD-PBE0": 3.16, "r²SCAN in VASP 6.6.1": 2.97}, "r²SCAN": {"lowest_site": {"film's_bonds_changed": {"broken": {"Hf–O": 3}, "made": {"Hf–O": 2, "Hf–N": 1}}, "neighbours_Å": "N 2.12, N 2.16, O 2.27, N 2.28, Hf 2.61, Hf 2.62, O 2.66", "guest's_Bader_charge_e": 0.16, "cell's_moment_μB": 0, "highest_filled_level": {"over_the_film's_valence_edge_eV": 1.05, "share_on_the_guest": 0.55}, "lowest_empty_level": {"over_the_film's_valence_edge_eV": 3.41, "share_on_the_guest": 0.28}, "film's_strain_energy_eV": 2.91, "atoms_within_3.6_Å_of_the_guest_xyz": "N 0.93 -1.42 1.28; N -0.87 -1.70 -1.01; O 1.94 1.03 0.59; N -1.33 1.65 -0.85; Hf -2.42 -0.23 -0.93; Hf 0.95 -1.13 -2.17; O -0.49 0.31 2.59; Si 2.41 -0.59 0.99; Hf 0.17 1.84 -2.29; O -0.31 0.20 -3.28; O 3.10 -1.44 -0.29; Hf 0.28 -3.37 0.58; O -3.35 -0.32 0.91; O 2.21 0.37 -2.69; O -1.87 2.48 1.67; Si -2.36 2.70 0.04"}, "highest_top": {"distance_from_the_lowest_site_Å": 7.4, "film's_bonds_changed_since_then": {"broken": {"Hf–O": 4, "Hf–N": 2, "Si–O": 1}, "made": {"Hf–O": 2}}, "neighbours_Å": "O 1.92, N 1.94, Si 2.42, Hf 2.54", "guest's_Bader_charge_e": -0.16, "cell's_moment_μB": 0.0, "guest's_Hirshfeld_moment_μB": 0.04, "highest_filled_level": {"over_the_film's_valence_edge_eV": 0.72, "share_on_the_guest": 0.46}, "lowest_empty_level": {"over_the_film's_valence_edge_eV": 1.81, "share_on_the_guest": 0.53}, "film's_strain_energy_eV": 4.55, "atoms_within_3.6_Å_of_the_guest_xyz": "O 1.07 1.34 -0.86; N -0.80 -1.57 0.80; Si -1.26 0.58 -1.98; Hf -0.41 -0.13 2.51; Hf 2.31 -0.46 -1.28; Si -1.76 -2.04 -0.59; O 0.17 0.05 -2.82; N 2.70 -0.14 0.82; Hf 0.99 2.55 0.71; O -1.41 2.15 -1.29; O -2.23 -0.85 -1.72; O -0.11 1.97 2.42; O -0.75 -2.87 -1.61"}, "hops": [{"top_eV": 1.28, "neighbours_at_the_top_Å": "N 2.03, O 2.09, N 2.18, Hf 2.62, Hf 2.76", "next_site_eV": 0.2, "neighbours_there_Å": "N 2.01, N 2.11, O 2.12, O 2.28, Hf 2.64, Hf 2.64, Hf 2.75", "guest_moves_Å": 1.5, "film's_largest_move_Å": 1.1}, {"top_eV": 2.76, "neighbours_at_the_top_Å": "O 2.08, O 2.11, O 2.27, Hf 2.99", "next_site_eV": 1.76, "neighbours_there_Å": "O 1.94, O 1.98, Hf 2.73", "guest_moves_Å": 2.3, "film's_largest_move_Å": 0.7, "lesser_sites_passed": 3}, {"top_eV": 2.31, "neighbours_at_the_top_Å": "O 1.95, O 2.20, O 2.20, Hf 2.67, Hf 2.83", "next_site_eV": 0.8, "neighbours_there_Å": "N 2.09, N 2.22, O 2.23, O 2.32, Hf 2.39, O 2.66", "guest_moves_Å": 3.4, "film's_largest_move_Å": 1.0, "lesser_sites_passed": 3}, {"top_eV": 2.91, "neighbours_at_the_top_Å": "O 1.92, N 1.94, Si 2.42, Hf 2.54", "next_site_eV": 1.84, "neighbours_there_Å": "N 1.97, O 2.05, O 2.11, Si 2.19, O 2.46", "guest_moves_Å": 3.7, "film's_largest_move_Å": 1.3, "lesser_sites_passed": 2}, {"top_eV": 2.54, "top_is": "the highest point of a pull or a band, as no saddle converged", "neighbours_at_the_top_Å": "N 2.08, O 2.13, N 2.15, Si 2.35, O 2.43", "next_site_eV": 1.67, "neighbours_there_Å": "N 1.90, N 2.17, O 2.20, Si 2.30", "guest_moves_Å": 1.1, "film's_largest_move_Å": 1.3, "lesser_sites_passed": 2}, {"top_eV": 2.57, "neighbours_at_the_top_Å": "N 1.88, O 2.24, N 2.24, Si 2.36", "next_site_eV": 1.42, "neighbours_there_Å": "O 2.08, N 2.19, Si 2.26, N 2.34, N 2.37, O 2.68, Hf 2.76", "guest_moves_Å": 1.5, "film's_largest_move_Å": 0.6, "lesser_sites_passed": 2}], "film's_bonds_changed_at_the_end": {"broken": {"Hf–O": 3, "Hf–N": 3, "Si–O": 2}, "made": {"Hf–O": 3}}, "lasting_change_in_the_film_eV": 0.86}}, "cell 2": {"search": "11 paths that a learned potential proposed, 606 pulls (31 of them drawing together atoms of the film that had lost a bond) and 22 bands met 283 sites and 77 converged saddles, in 25,070 force calls, of which the last 7,815 gained little or nothing.", "barrier_eV": {"r²SCAN": 3.3, "r²SCAN+rVV10": 3.26, "PBEsol": 3.54, "HSE06": 3.5, "DD-PBE0": 3.47}, "r²SCAN": {"lowest_site": {"film's_bonds_changed": {"broken": {"Hf–N": 2, "Hf–O": 4, "Si–O": 1}, "made": {"Hf–N": 1, "Hf–O": 3, "Si–O": 1}}, "neighbours_Å": "N 2.03, O 2.06, O 2.13, O 2.18, Hf 2.72", "guest's_Bader_charge_e": 0.24, "cell's_moment_μB": 0, "highest_filled_level": {"over_the_film's_valence_edge_eV": 1.58, "share_on_the_guest": 0.52}, "film's_strain_energy_eV": 2.51, "atoms_within_3.6_Å_of_the_guest_xyz": "N 1.45 -0.16 -1.41; O -1.17 -0.57 -1.60; O 1.28 0.26 1.68; O -1.54 -0.20 1.53; Hf -1.80 1.81 0.95; Hf -1.04 -2.45 -0.88; O -0.20 -2.54 1.19; Hf -0.99 1.29 -2.35; Hf 2.12 1.64 -1.01; Si 0.98 1.87 1.96; Hf -0.09 -1.02 2.80; N 1.16 2.80 0.56; N -0.52 2.05 2.68; O 0.77 2.64 -2.09; O 0.76 -3.02 -1.52; N -1.79 2.81 -1.05"}, "highest_top": {"distance_from_the_lowest_site_Å": 3.9, "film's_bonds_changed_since_then": {"broken": {"Hf–O": 3, "Hf–N": 1, "Si–O": 1}, "made": {"Hf–N": 2, "Hf–O": 6}}, "neighbours_Å": "N 2.03, O 2.10, Si 2.32, O 2.43, Hf 2.93", "guest's_Bader_charge_e": 0.03, "cell's_moment_μB": 2.0, "guest's_Hirshfeld_moment_μB": 1.44, "highest_filled_level": {"over_the_film's_valence_edge_eV": 1.33, "share_on_the_guest": 0.55}, "lowest_empty_level": {"over_the_film's_valence_edge_eV": 2.21, "share_on_the_guest": 0.48}, "film's_strain_energy_eV": 3.26, "atoms_within_3.6_Å_of_the_guest_xyz": "N 0.72 -0.07 1.90; O -1.75 0.78 -0.86; Si -0.58 1.07 1.97; O 0.52 1.68 -1.68; Hf 2.48 -0.86 -1.31; Hf 1.74 -1.78 1.64; N -2.12 0.34 2.08; Hf -3.01 -0.52 0.30; N 1.70 -2.55 -0.23; N 0.70 -1.74 -2.56; Si -2.06 2.39 -0.43; O 3.13 0.88 -0.46; O -1.03 3.07 0.64; O -2.04 -2.62 0.98; Si 0.74 -3.09 -1.49"}, "hops": [{"top_eV": 1.62, "neighbours_at_the_top_Å": "N 1.91, O 2.00, O 2.25, Si 3.07", "next_site_eV": 0.33, "neighbours_there_Å": "N 2.08, O 2.18, O 2.18, N 2.19, Hf 2.69", "guest_moves_Å": 0.6, "film's_largest_move_Å": 1.9, "lesser_sites_passed": 5}, {"top_eV": 2.5, "neighbours_at_the_top_Å": "N 2.01, N 2.23, O 2.31, Hf 2.69, Hf 2.71", "next_site_eV": 0.23, "neighbours_there_Å": "N 2.08, O 2.12, N 2.19, N 2.47, Hf 2.58, Hf 2.60, O 2.65", "guest_moves_Å": 2.1, "film's_largest_move_Å": 2.1, "lesser_sites_passed": 2}, {"top_eV": 3.3, "top_is": "the highest point of a pull or a band, as no saddle converged", "neighbours_at_the_top_Å": "N 2.03, O 2.10, Si 2.32, O 2.43, Hf 2.93", "next_site_eV": 1.47, "neighbours_there_Å": "N 2.01, O 2.06, O 2.15, Si 2.27, Si 2.43", "guest_moves_Å": 2.7, "film's_largest_move_Å": 1.7, "lesser_sites_passed": 3}, {"top_eV": 3.25, "top_is": "the highest point of a pull or a band, as no saddle converged", "neighbours_at_the_top_Å": "O 2.04, O 2.10, N 2.14", "next_site_eV": 1.66, "neighbours_there_Å": "N 2.06, O 2.06, O 2.17, Hf 2.66, O 2.68", "guest_moves_Å": 3.1, "film's_largest_move_Å": 1.6, "lesser_sites_passed": 1}, {"top_eV": 2.48, "neighbours_at_the_top_Å": "N 2.06, O 2.14, O 2.14, O 2.46, Hf 2.59", "next_site_eV": 1.47, "neighbours_there_Å": "O 2.11, N 2.13, O 2.15, O 2.19", "guest_moves_Å": 1.0, "film's_largest_move_Å": 0.7}, {"top_eV": 3.01, "neighbours_at_the_top_Å": "O 2.00, O 2.09, Hf 2.59, Hf 2.60, O 2.67", "next_site_eV": 1.88, "neighbours_there_Å": "O 2.04, O 2.11, N 2.15, O 2.22, Si 2.38, Hf 2.61", "guest_moves_Å": 2.9, "film's_largest_move_Å": 1.1, "lesser_sites_passed": 3}], "film's_bonds_changed_at_the_end": {"broken": {"Hf–N": 2, "Hf–O": 4}, "made": {"Hf–N": 3, "Hf–O": 4}}, "lasting_change_in_the_film_eV": 0.0}}}, "doubts": ["Some of these results are doubtful; see the notes after them."], "notes_on_the_results": {"doubts": ["In cell 1 the guest leaves the film damaged, so a lower way probably exists, which may be a collective one.", "At the highest top in cell 2, the state in r²SCAN, r²SCAN+rVV10, HSE06 and DD-PBE0 has a moment of about 2 μB, but the structure was found with 0.", "The highest top in cell 2 is the highest point of a pull or a band, as no saddle converged, so it's rough.", "In cell 2 the single points put the barrier far from the search's own, so an electronic state probably differs."]}, "run_times": ["further relaxations at one charge, in r²SCAN at the searches' cutoff, in our DFT code, 2 runs (111 atoms): 113 to 129 s each on one H100.", "a stretch of the search for hops, in r²SCAN at the searches' cutoff, in our DFT code, 5 runs (111 atoms): 498 to 2,667 s each on one H100.", "searches for saddles and their ends with a learned potential, and not DFT, 4 runs (111 atoms): 423 to 746 s each on one shared H100.", "saddles from proposed paths, in r²SCAN at the searches' cutoff, in our DFT code, 2 runs (111 atoms): 353 to 369 s each on one H100.", "bands that could complete a lower chain, in r²SCAN at the searches' cutoff, in our DFT code, 2 runs (111 atoms): 74 to 75 s each on one H100.", "single points in r²SCAN, with the search for lower states, in our DFT code, 7 runs (110 to 111 atoms): 99 to 2,870 s each on 8 vCPUs (AMD EPYC 9755).", "single points in r²SCAN, then r²SCAN+rVV10, then PBEsol, with the search for lower states, in our DFT code, 6 runs (111 atoms): 513 to 1,245 s each on 8 vCPUs (AMD EPYC 9755).", "single points in HSE06, then DD-PBE0, with the search for lower states, in our DFT code, 6 runs (111 atoms): 42 to 97 s each on one H100.", "relaxations of the film with the guest taken out, in r²SCAN at the searches' cutoff, in our DFT code, 2 runs (110 atoms): 408 to 595 s each on 4 vCPUs (AMD EPYC 9755)."]}